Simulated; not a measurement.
{"formula": "Rb4NpPu3O12", "space_group": "I4/mmm", "property": "magnetic ground state among collinear orders", "method": {"name": "r²SCAN+U (U = 1 eV on Np and 1 eV on Pu)", "program": "dft", "known_error": "Our tests don't give its error for the magnetic order of a compound of Np or Pu, and it can choose the wrong order, or give one to a crystal that really has none."}, "notes": ["The moments are spins alone, and a site's is that within a sphere whose radius is about 0.4 of its atom's shortest bond.", "A label such as Pu2 counts that element's sites, in the structure's order.", "The values with spin–orbit coupling rest on a further run, with no atom moved and the spins started along c. All the others leave it out. A small change in an actinide's spin doesn't show that the coupling matters little.", "The moments on neptunium and plutonium are the spins alone, without the orbital moment, which opposes the spin and is usually as large or larger. The real moments on neptunium and plutonium, and their order, may be quite different, or they may vanish.", "With spin–orbit coupling a gap in r²SCAN+U is usually too narrow, so it needn't be nearer the real one than the gap without.", "With a U, an order of the f orbitals can distort a crystal far more than it really does."], "caution": "Some of these results are doubtful; see the notes after them.", "structure": {"cell": {"a": 8.624, "c": 8.617}, "sites": [["Rb", "8f", 0.25, 0.25, 0.25], ["Np", "2a", 0, 0, 0], ["Pu", "2b", 0, 0, 0.5], ["Pu", "4c", 0, 0.5, 0], ["O", "4d", 0, 0.5, 0.25], ["O", "4e", 0, 0, 0.2406], ["O", "8i", 0.2408, 0, 0], ["O", "8j", 0.2412, 0.5, 0]], "relaxed_in": "r²SCAN+U (U = 1 eV on Np and 1 eV on Pu)", "starting_structure": "a calculated one from the Alexandria database"}, "values": {"magnetic_order": "antiferromagnetic", "kind_of_order_is_decided_in_this_method": true, "net_moment_μB_per_formula_unit": 0.0, "site_moments_μB": {"Np": [1.07, -1.07], "Pu2": [2.81, -2.81], "Pu1": [3.48, -3.48], "O4": [0.08, -0.08], "O2": [0.05, -0.05]}, "with_spin_orbit": {"sizes_of_spin_moments_μB": {"Np": 0.99, "Pu": {"from": 2.6, "to": 3.3}}}, "without_it_on_the_same_k_points": {"sizes_of_spin_moments_μB": {"Np": 1.07, "Pu": {"from": 2.81, "to": 3.48}}}, "list_of_orders": [{"order": "the ground state's order (spins opposed in none of the Np–Pu1 pairs at 4.31 Å, all of the Pu2–Pu2 pairs at 4.31 Å and all of the Np–Pu2 pairs at 4.31 Å)", "energy_meV_per_magnetic_atom": -10.0}, {"order": "Np opposed to Pu (spins opposed in all of the Np–Pu1 pairs at 4.31 Å, none of the Pu2–Pu2 pairs at 4.31 Å and all of the Np–Pu2 pairs at 4.31 Å)", "energy_meV_per_magnetic_atom": -9.3}, {"order": "spins opposed in all of the Np–Pu1 pairs at 4.31 Å, all of the Pu2–Pu2 pairs at 4.31 Å and none of the Np–Pu2 pairs at 4.31 Å", "energy_meV_per_magnetic_atom": -4.0}, {"order": "spins opposed in all of the Np–Pu1 pairs at 4.31 Å, all of the Pu2–Pu2 pairs at 4.31 Å and all of the Np–Pu2 pairs at 4.31 Å", "energy_meV_per_magnetic_atom": -0.6}, {"order": "parallel spins", "energy_meV_per_magnetic_atom": 0}]}, "ground_state": {"method": "r²SCAN+U", "program": "dft", "energy_above_hull_meV_per_atom": 52}, "notes_on_the_results": {"notes": ["By their coarse meshes of k-points, the list's energies can be several meV off.", "The crystal's relaxation began in space group Im-3m with 20 atoms in the primitive cell, and didn't keep that symmetry.", "Spins are opposed in all of the Pu2–Pu2 pairs at 4.31 Å and in all of the Np–Pu2 pairs at 4.31 Å. The pairs that O bridges at over 140° are Np–O–Pu at 4.31 Å (179 to 180°), 2/3 opposed; and Pu–O–Pu at 4.31 Å (180°), 1/3 opposed.", "This is the lowest state found from 16 collinear starts. The list's distances and energies, per Np or Pu atom, are from rougher runs with fewer k-points, on the structure relaxed from parallel spins. With the two compared states relaxed and with the full k-points, this state lies 10.9 meV per Np or Pu atom below parallel spins. In rougher runs, whose k-points may differ, another magnetic order lies only 0.7 meV per Np or Pu atom above the one that is given, and has a gap in r²SCAN+U that is about 0.4 eV narrower. The list leaves out further states, from −2.2 up.", "The electrons with a U may settle in several states, and this is the lowest that a search found in this cell. The orbitals with a U have less symmetry than the starting structure, and the atoms were free to follow. A run that starts from free atoms' orbitals, with high parallel spins, ends instead in a metal. That lies 38 meV per atom above the lowest state that a search of the orbitals finds, with both on a starting guess that a learned potential had relaxed and DFT hadn't.", "The ground state's band edges weren't searched for again with spin–orbit coupling, so its gap with that may be too wide."]}}